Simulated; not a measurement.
{"formula": "FeCo2Ir", "space_group": "P4/mmm", "property": "magnetocrystalline anisotropy and orbital moments", "method": {"name": "r²SCAN with spin–orbit coupling, in the projected form, by second variation, summed by tetrahedra, without the spins' canting", "program": "dft", "known_error": "On 20 ferromagnetic metals in our tests, given their measured structures and orders, it had the measured easy direction for 16 and the anisotropy constant within a factor of two for 10, but another order can reverse its sign. r²SCAN has no unique form for spins that can tilt. On 60 random magnets with small cells, in the DFT code but with smearing, older PAW data and coarser k-meshes, the spin–orbit part in its multicollinear form, which we trust less, differed from the projected form's by a median of 21%, and had the other sign for 6."}, "notes": ["These values belong to the calculated collinear order, which may well not be the real one, and another order would have others.", "The anisotropy field is 2K/M, the magnetic hardness is √(K/μ₀M²), and the bound on the energy product is for a coercivity as large as that field.", "With so heavy an element, second variation can be a third off a self-consistent result.", "The anisotropy is for 0 K, and includes the dipolar energy. We haven't tested the orbital moments against measurements.", "The remaining notes are on the crystal's structure and ground state.", "r²SCAN puts the magnetic metals Cr, Fe and Co too low in energy beside many of their compounds, so one that has been made can seem unstable, most of all where that element is among its competing phases.", "The magnetic orders were compared without spin–orbit coupling, which is strong on Ir, and can change which is lowest.", "r²SCAN can give a metal moments that are too large, or that the real one lacks, and can choose the wrong order."], "caution": "The crystal's structure or ground state is in some doubt; see the notes after the results.", "values": {"anisotropy_constant_MJ_per_m3": 3.24, "anisotropy_energy_meV_per_magnetic_atom": 0.33, "easy_axis": "c", "direction_is_clear_of_the_k_point_error": true, "anisotropy_field_T": 4.3, "magnetic_hardness_parameter": 1.08, "bound_on_the_energy_product_kJ_per_m3": 699, "spin_magnetisation_T": 1.87, "orbital_moments_μB": {"spins along c": {"Fe": 0.097, "Co": 0.063, "Ir": 0.162}, "spins along [1 −1 0]": {"Fe": 0.068, "Co": 0.07, "Ir": 0.147}}}, "structure": {"cell": {"a": 4.12, "c": 2.918}, "sites": [["Fe", "1a", 0, 0, 0], ["Co", "2e", 0, 0.5, 0.5], ["Ir", "1c", 0.5, 0.5, 0]], "relaxed_in": "r²SCAN", "starting_structure": "a calculated one from the Alexandria database"}, "ground_state": {"method": "r²SCAN", "program": "dft", "energy_above_hull_meV_per_atom": 40, "magnetic_order": "ferromagnetic"}, "notes_on_the_results": {"notes": ["Spin–orbit coupling is added to the collinear state by second variation. In r²SCAN the spin moments within atomic spheres are Fe 3.17, Co 2.12, Ir 0.84 μB. The magnetic atoms are taken to be those of Fe and Co.", "The easiest direction is c. Spins along [1 −1 0] cost 0.334 meV per magnetic atom more, and along [110], the hardest, 0.335. The barrier between the first two is K = 3.24 MJ/m³, to within about 0.22 from the k-points and how they are summed.", "In meV per magnetic atom, the energy along [1 −1 0] less that along c is made of +0.297 from spin–orbit coupling in second variation with smearing, +0.031 from removing the smearing and +0.006 from the dipolar fields between the atoms (without a sample's shape). Half the change in each element's spin–orbit energy is Fe +0.250, Co −0.148, Ir +0.345. That splits what two elements cause together equally between them, and would add up to the first part if second order were exact. Here the shares add up to +0.447, which is far from it, so they are at best a rough guide to which element causes the anisotropy.", "Orbital moments are means over a site's atoms, projected on orthogonalised (Löwdin) atomic orbitals, in second variation, and positive where parallel to the atom's spin.", "The dipolar part is summed over the spin density of the run without spin–orbit coupling. It leaves out each atom's field on itself, taking an atom to be all the points that lie nearest to it.", "In its projected form, r²SCAN sees the spin density only along the direction that is being tested, so a tilt of the spins away from that direction has no exchange field. Symmetry lets the spins cant when they lie along some of these directions. The projected form leaves out the energy of that canting, which can exceed the whole anisotropy, and reverse its sign.", "By the DFT code's own check, second variation's spin–orbit part may be off even in sign, through terms of higher order in the coupling or too coarse a k-mesh.", "The finest k-mesh has 28,431 points. The directions' energies are summed on it by tetrahedra, which have no smearing but converge more slowly with the k-mesh. The density, the spin and orbital moments and the elements' shares have a Gaussian smearing of 0.1 eV. The PAW data and the cutoff, of 627 eV, are the defaults of the DFT code.", "The remaining notes are on the crystal's structure and ground state.", "The crystal's relaxation moved far from the starting structure.", "The crystal's relaxation began in space group Cmmm with 4 atoms in the primitive cell, and ended within 0.03 Å of the higher symmetry of space group P4/mmm."]}, "run_times": {"this_property": ["r²SCAN single point (4 atoms, 1,053 k-points, spin-polarised): 18 s on 4 vCPUs (Intel Xeon).", "NumPy and SciPy, dipolar sum over the spin density: 1 s on 4 vCPUs (Intel Xeon).", "r²SCAN single point with force-theorem magnetic anisotropy, continued from the converged state, 2 runs (4 atoms, 1,053 k-points, spin-polarised): 3.1 min (8,424-point k-mesh for the non-self-consistent bands) and 6.7 min (28,431-point k-mesh for the non-self-consistent bands) on 4 vCPUs (Intel Xeon).", "Together these used 41 vCPU-minutes."]}}